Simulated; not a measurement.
{"formula": "CdAlSbTe", "space_group": "R3m", "property": "point defect", "of": {"defect": "Cd vacancy"}, "method": {"name": "DD-RSH-CAM supercell at one k-point, with the atoms held where r²SCAN+rVV10 left them after a search in PBEsol, and corrected for its size", "program": "VASP 6.6.1, with our DFT code for the band gap and the permittivities, and pydefect 0.10.1 for the correction", "known_error": "This sort of defect wasn't checked systematically, but donors' levels deeper than 0.1 eV were 0.4 eV from measured ones on average, and anion vacancies' 0.2 eV."}, "notes": ["Charges from +4 to −2 were calculated, in a supercell of 48 atoms whose images lie 11.8 Å apart. There, at one mean-value k-point, away from Γ, VASP relaxed 21 defect structures with PBEsol, and then, with r²SCAN+rVV10, the best at each charge that the defect held. A relaxation stops, often at its first step in the second functional, once it is predicted to gain under 4 meV more in the first or 8 meV in the second, and that gain is counted. One that runs out of steps may have up to 50 meV left. The size correction (after Kumagai and Oba) uses a static permittivity of 11.0 to 11.6 by axis.", "At a charge of 0 or above, the vacancy's holes can bond the anions around it in many ways. So further starting structures brought those anions together, or moved one towards the empty site. The most promising new structures, if any, were also relaxed in r²SCAN+rVV10, and count where it finds them clearly lower. A still lower one isn't ruled out.", "The remaining notes are on the crystal's structure and ground state.", "The gap in r²SCAN+rVV10 is typically 20 to 30% too narrow, by our tests.", "With spin–orbit coupling a gap in r²SCAN+rVV10 is usually too narrow, so it needn't be nearer the real one than the gap without."], "caution": "Some of these results are doubtful; see the notes after them.", "structure": {"cell": {"a": 4.44, "c": 22.177}, "sites": [["Cd", "3a", 0, 0, 0], ["Al", "3a", 0, 0, 0.4946], ["Sb", "3a", 0, 0, 0.1249], ["Te", "3a", 0, 0, 0.614]], "relaxed_in": "r²SCAN+rVV10", "starting_structure": "a calculated one from the Materials Project"}, "values": {"host_band_gap_eV": 1.97, "stable_charges": [0, -1, -2], "further_charges_may_be_stable": true, "transition_levels": [{"charges": "0/-1", "above_valence_band_eV": null, "below_conduction_band_eV": null}, {"charges": "-1/-2", "above_valence_band_eV": 0.83, "below_conduction_band_eV": 1.15}]}, "ground_state": {"method": "r²SCAN+rVV10", "program": "our DFT code", "energy_above_hull_meV_per_atom": 15, "magnetic_order": "none"}, "notes_on_the_results": {"notes": ["VASP then ran DD-RSH-CAM on two of the defect's structures and on the perfect cell, with the atoms held. Those are the states that were stable in r²SCAN or might become so, and the hybrid hasn't tested any other charge. The valence-band top is the perfect cell's highest level, moved by r²SCAN's step from its k-point to the true top, and the gap of 2.0 eV is DD-RSH-CAM's by our DFT code. These values leave out spin–orbit coupling, which narrows the ground state's gap by 0.23 eV. DD-RSH-CAM's share of exact exchange falls from 100% at short range to 11% at long range, which is the inverse of the crystal's electronic permittivity, and is half way between at 0.4 Å.", "As the Fermi level rises through the gap, the defect's charge goes from 0 to −1, then −2. (0/−1) isn't settled: at a charge of 0, a further hole may well be held like the one before it, but this method can't show by how much. (−1/−2) lies 0.83 eV above the valence-band top and 1.15 eV below the conduction-band bottom. It isn't known whether the defect can turn positive.", "Counting from the valence-band top, the study from r²SCAN+rVV10's energies, in HSE06's gap of 1.8 eV, has (0/−1) not settled; (−1/−2) at 0.80 eV. That puts (−1/−2) 0.98 eV below HSE06's conduction-band bottom. That study's energy at a charge of −1 isn't plain r²SCAN's, whose self-interaction tends to spread a carrier. The trapped hole's energy is taken from its orbital, as calculated in the same structure without that carrier.", "At a charge of −2, its nearest Sb (at first 2.77 Å away) moves about 0.3 Å inwards, and its 3 nearest Te (at first 2.82 Å away) move about 0.35 Å inwards. At a charge of −1, with one unpaired electron and 62% of the atoms' spin on one Sb, its nearest Sb (at first 2.77 Å away) moves about 0.1 Å outwards, and its 3 nearest Te (at first 2.82 Å away) move about 0.35 Å inwards.", "With self-interaction taken out, the study in r²SCAN traps a hole 0.80 eV from the valence-band top, at a charge of −1. Methods can differ by half an eV or more on such a carrier, even on one structure."]}, "run_times": {"this_property": ["Our DFT code, r²SCAN DFPT permittivity and Born charges with their ground state (4 atoms, 196 k-points, 784-point k-mesh for the density and further k-points of its own for the field's response): 1.9 min on 4 vCPUs (Intel Xeon 6975P-C).", "Our DFT code, RPA@r²SCAN dielectric matrix at one q-point with its ground state (4 atoms, 4 k-points, 1,133 empty bands, 150 eV screening cutoff): 6 s on 16 vCPUs (AMD EPYC).", "Our DFT code, DD-RSH-CAM single point (4 atoms, 108 k-points): 30 s on 16 vCPUs (Intel Xeon).", "Our DFT code, r²SCAN single point, 2 runs (4 atoms): 2 s (75 k-points) and 7 s (338 k-points) on 4 vCPUs.", "Our DFT code, r²SCAN single point with band energies, 3 runs (4 atoms): from 3 s (75 k-points, bands at 3 k-points) to 14 s (196 k-points, bands at 4 k-points) on 4 vCPUs (AMD EPYC), summing to 23 s.", "Our DFT code, HSE06 single point with band energies (4 atoms, 75 k-points, bands at 1 k-point): 25 s on 16 vCPUs (AMD EPYC).", "Our DFT code, r²SCAN DFPT Γ-point phonons, permittivity and Born charges with their ground state (4 atoms, 108 k-points, 432-point k-mesh for the density and further k-points of its own for the field's response): 3.5 min on 4 vCPUs (Intel Xeon).", "pydefect, finite-size charge corrections, 27 runs: 2 to 3 s each on 4 vCPUs, summing to 56 s.", "Its runs, timed or not, include those on the perfect crystal, and the semilocal search for the defect's structures."]}}